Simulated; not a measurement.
{"formula": "NdFeO3", "space_group": "Pnma", "property": "the gap in a hybrid made for molecules, with unscreened exchange at long range", "method": {"name": "a long-range corrected hybrid, starting from the crystal as relaxed in r²SCAN+U (U = 2.5 eV on Fe)", "program": "dft", "settings": {"hybrid": "CAM-B3LYP"}, "run_in": "CAM-B3LYP", "as_run": ["The DFT code calculated the crystal as relaxed in r²SCAN+U, with no atom moved and in its magnetic order, in CAM-B3LYP, which has 19% exact exchange at short range and 65% at long range, with parameters fitted to molecules."], "in_general": "CAM-B3LYP (Yanai et al., 2004) and LC-ωPBE (Vydrov and Scuseria, 2006) lack a crystal's screening. Spin–orbit coupling and zero-point motion are left out. Allowing for those, in our tests CAM-B3LYP's gaps were 1 to 3 eV too wide in semiconductors and main-group oxides, and LC-ωPBE's 4 to 5, reaching 5 and 7 with partly filled d shells. CAM-B3LYP was within about 1 eV in alkali halides and alkaline-earth fluorides. The DFT code gives the levels and the moments. Our own scripts find the band edges, taking levels between the k-mesh's points from a like hybrid of shorter range.", "caveats": ["The 4f electrons of Nd are held in the core, so these bands lack their levels, some of which may really lie inside a gap.", "Our PAW files hold the 4f electrons of Nd in the core, as those of a trivalent ion, so its 4f moments and levels are left out unless a method treats that shell by name."]}, "notes": ["The DFT code calculated the crystal as relaxed in r²SCAN+U, with no atom moved and in its magnetic order, in CAM-B3LYP, which has 19% exact exchange at short range and 65% at long range, with parameters fitted to molecules.", "The 4f electrons of Nd are held in the core, so these bands lack their levels, some of which may really lie inside a gap."], "structure": {"cell": {"a": 5.62, "b": 7.786, "c": 5.458}, "sites": [["Nd", "4c", 0.0526, 0.25, 0.4872], ["Fe", "4a", 0, 0, 0], ["O", "4c", 0.4758, 0.25, 0.5879], ["O", "8d", 0.2065, 0.5468, 0.7064]], "relaxed_in": "r²SCAN+U (U = 2.5 eV on Fe)", "starting_structure": "a measured one from the Crystallography Open Database"}, "values": {"band_gap_by_CAM-B3LYP_in_eV": 6.72}, "notes_on_the_results": {"notes": ["Band gap (CAM-B3LYP): 6.72 eV, direct, at the zone-boundary point k = (0, 0.5, 0.5). r²SCAN+U's own gap is 2.69 eV, and direct. Here k is in the reciprocal axes of the conventional cell.", "Moments in CAM-B3LYP: Fe 4.00 (3.93 before) μB, with a net moment of 0.00 μB per formula unit."]}, "run_times": {"this_calculation": ["CAM-B3LYP single point (20 atoms, 36 k-points, spin-polarised): 5.3 min on 16 vCPUs (Intel Xeon).", "The DFT code, double-range-separated hybrid single point with band energies (20 atoms, 36 k-points, bands at 7 k-points, spin-polarised): 5.7 min on 16 vCPUs (AMD EPYC).", "Together these used 2.9 vCPU-hours."]}}